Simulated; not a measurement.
{"material": "amorphous Si₇₇Zr₁₄B₉ oxide", "family": "silicate glasses and oxynitrides", "design": {"base": "Si", "second": "B", "second_percent": 9, "third": "Zr", "third_percent": 14, "fourth": null, "fourth_percent": 0, "nitrogen": 0}, "nominal_atomic_percent": {"B": 3.05, "O": 66.16, "Si": 26.06, "Zr": 4.74}, "method": "One cell of this glass, which learned potentials quenched from the melt and DFT then relaxed. One cell's values scatter about the glass's. Springs kept the hot anions from pairing. So fast a quench leaves more disorder than a real glass has, and the composition may really crystallise or unmix. VASP then calculated the cells in r²SCAN+rVV10 at one k-point, without spin. A cell counts as relaxed if no force is over 0.15 eV/Å. A learned potential proposes how the ions follow a strain or a field, and directions in which it slides are pinned. That can leave one cell's modulus a fifth too high. The moduli are Voigt's averages, an upper bound. Neighbours are counted within 1.32 times the cation's usual distance to its three nearest anions, and their means are over the cations. The mean bond length averages each kind of bond's median. The formation energy is from the elements' crystals and molecules, whose runs had their own cutoff and k-meshes, with no correction. The electrons' responses are plain r²SCAN's. The spectrum is of independent electrons on a finer mesh, with the empty bands raised by HSE06's shift. Tauc's line is fitted where α is 30,000 to 200,000 per cm, and no gap is given where it ends well below the cells' lowest transitions. The index is at 633 nm, from ε∞ in a finite field, with that spectrum's dispersion.", "check_against_measurements": {"summary": "Against measurements on dense films and bulk glasses of oxides and oxynitrides, this method's mean error, and its root-mean-square error in a change, were: density 1% low and 5% (45 cases); Young's modulus 18% low and 21% (29 cases); index 1% high and 3% (34 cases); dielectric constant κ 3% low and 37% (76 cases); Tauc gap 13% low and 23% (31 cases, and 1 with no value). Over amorphous materials of all sorts, they were 1% high and 2% for 50 bond lengths, and 1% high and 13% for 53 coordination numbers. No formation energy or thermal conductivity was compared.", "properties": {"density": {"bar": "met", "least_change_taken_as_resolved": "12%"}, "Young's modulus": {"bar": "missed, with an error in a change of 21% (23% among films), against a bar of 11% and 64% for predicting no change", "least_change_taken_as_resolved": "26%"}, "refractive index": {"bar": "missed, with an error in a change of 4.1% among films, against a bar of 3.5% and 19% for predicting no change", "least_change_taken_as_resolved": "7%"}, "dielectric constant κ": {"bar": "missed, with an error in a change of 37% (45% among films), against a bar of 15% and 90% for predicting no change", "least_change_taken_as_resolved": "57%"}, "Tauc gap": {"bar": "missed, with an error in a change of 23%, against a bar of 9% and 39% for predicting no change", "least_change_taken_as_resolved": "26%"}, "mean bond length": {"bar": "missed, with an error in a change of 2.7% among films, against a bar of 2% and 22% for predicting no change", "least_change_taken_as_resolved": "4%"}, "mean coordination number": {"bar": "missed, with an error in a change of 13% (15% among films), against a bar of 10% and 69% for predicting no change", "least_change_taken_as_resolved": "17%"}}}, "atoms_in_the_cell": {"B": 2, "O": 65, "Si": 26, "Zr": 5}, "density_g_per_cm3": 2.589, "youngs_modulus_gpa": 59.113, "mean_coordination": 4.091, "mean_bond_length_angstrom": 1.679, "formation_energy_ev_per_atom": -3.028, "bulk_modulus_gpa": 36.515, "shear_modulus_gpa": 24.026, "failures": [], "structure_from_the_learned_potential": {"cubic_cell_side_angstrom": 11.311, "positions_angstrom": {"B": [[10.694, 3.026, 2.699], [11.043, 10.011, 8.968]], "O": [[10.701, 0.424, 0.697], [7.355, 8.508, 8.435], [2.235, 0.409, 1.417], [9.925, 9.338, 1.243], [0.381, 9.052, 4.878], [5.235, 11.074, 0.189], [9.775, 9.525, 8.918], [7.109, 2.447, 6.939], [10.644, 5.143, 10.523], [5.826, 3.701, 8.932], [9.51, 7.73, 7.03], [0.52, 6.769, 6.164], [4.427, 0.709, 2.694], [6.389, 5.123, 6.684], [8.381, 4.47, 9.524], [9.608, 5.806, 5.239], [4.651, 3.565, 6.437], [6.322, 6.029, 11.132], [5.625, 6.966, 2.23], [10.039, 4.112, 3.228], [9.169, 7.005, 9.529], [3.827, 2.1, 0.068], [6.384, 2.074, 11.26], [8.508, 0.022, 2.247], [3.109, 8.064, 8.434], [5.181, 8.367, 11.291], [0.72, 0.155, 5.643], [8.673, 8.687, 3.437], [2.402, 2.318, 4.943], [10.88, 10.882, 3.24], [3.753, 6.0, 6.788], [2.865, 10.71, 8.192], [9.526, 1.711, 7.641], [7.293, 9.477, 6.05], [1.559, 7.132, 3.687], [5.21, 8.072, 6.798], [2.626, 2.895, 2.281], [7.657, 4.697, 3.807], [1.264, 2.318, 0.058], [8.542, 0.71, 5.405], [9.485, 6.793, 1.775], [10.414, 2.181, 10.017], [0.832, 9.187, 9.113], [3.308, 5.773, 2.278], [4.838, 5.564, 4.43], [1.67, 4.593, 4.002], [5.571, 10.325, 7.943], [10.276, 5.341, 7.809], [3.744, 9.629, 1.789], [11.265, 0.027, 8.858], [0.73, 5.459, 1.73], [3.084, 9.697, 10.529], [5.584, 4.383, 2.18], [7.519, 8.251, 1.0], [0.33, 2.342, 3.341], [4.035, 0.911, 6.685], [9.174, 3.249, 5.549], [4.761, 1.043, 9.222], [2.249, 10.596, 3.749], [0.851, 2.176, 7.858], [10.416, 2.902, 1.335], [7.043, 2.338, 2.847], [8.029, 4.235, 1.168], [2.698, 8.201, 5.844], [6.389, 10.649, 3.603]], "Si": [[10.31, 6.402, 6.568], [8.564, 1.976, 6.366], [9.64, 5.461, 9.306], [2.528, 1.937, 0.983], [11.038, 1.887, 0.15], [4.389, 0.08, 7.984], [6.373, 9.086, 7.277], [8.873, 8.268, 1.907], [6.195, 7.352, 0.743], [3.681, 7.598, 6.985], [6.059, 3.606, 7.341], [4.874, 5.138, 5.988], [0.724, 10.534, 4.332], [10.832, 1.568, 8.55], [1.808, 3.027, 3.671], [9.069, 4.476, 4.55], [8.939, 8.208, 8.48], [5.07, 1.278, 10.765], [3.207, 10.991, 2.512], [1.805, 5.767, 2.878], [9.998, 10.837, 1.852], [4.826, 5.686, 2.81], [1.3, 7.759, 5.148], [4.299, 9.656, 0.275], [7.111, 3.899, 2.489], [2.441, 9.389, 9.079]], "Zr": [[2.061, 1.273, 6.539], [10.183, 5.155, 1.113], [8.063, 10.303, 4.456], [6.401, 0.625, 2.173], [6.807, 4.167, 10.614]]}}, "structure_relaxed_by_dft": {"cubic_cell_side_angstrom": 11.297, "positions_angstrom": {"B": [[10.678, 3.01, 2.702], [11.023, 10.001, 8.964]], "O": [[10.699, 0.415, 0.694], [7.344, 8.467, 8.428], [2.241, 0.416, 1.414], [9.929, 9.318, 1.25], [0.378, 9.058, 4.888], [5.218, 11.066, 0.204], [9.75, 9.519, 8.929], [7.097, 2.434, 6.935], [10.643, 5.114, 10.503], [5.802, 3.684, 8.926], [9.518, 7.727, 7.032], [0.534, 6.76, 6.152], [4.422, 0.719, 2.704], [6.38, 5.114, 6.678], [8.371, 4.45, 9.502], [9.599, 5.815, 5.224], [4.638, 3.553, 6.429], [6.332, 6.028, 11.114], [5.627, 6.961, 2.226], [10.015, 4.096, 3.224], [9.166, 6.983, 9.522], [3.828, 2.106, 0.059], [6.386, 2.068, 11.256], [8.49, 0.02, 2.227], [3.104, 8.054, 8.418], [5.176, 8.365, 11.28], [0.706, 0.191, 5.649], [8.669, 8.669, 3.438], [2.423, 2.314, 4.931], [10.847, 10.884, 3.249], [3.74, 5.984, 6.779], [2.863, 10.692, 8.185], [9.52, 1.707, 7.617], [7.296, 9.47, 6.057], [1.545, 7.14, 3.669], [5.206, 8.051, 6.78], [2.63, 2.907, 2.273], [7.64, 4.715, 3.793], [1.261, 2.321, 0.052], [8.535, 0.72, 5.379], [9.46, 6.766, 1.777], [10.385, 2.17, 10.002], [0.826, 9.174, 9.11], [3.3, 5.771, 2.267], [4.827, 5.555, 4.42], [1.666, 4.596, 4.001], [5.564, 10.291, 7.949], [10.268, 5.329, 7.789], [3.734, 9.618, 1.805], [11.255, 0.031, 8.838], [0.716, 5.444, 1.728], [3.073, 9.688, 10.526], [5.573, 4.376, 2.166], [7.518, 8.25, 0.995], [0.341, 2.344, 3.343], [4.049, 0.899, 6.665], [9.148, 3.262, 5.542], [4.758, 1.03, 9.21], [2.231, 10.604, 3.755], [0.859, 2.195, 7.86], [10.397, 2.88, 1.337], [7.048, 2.336, 2.857], [8.024, 4.224, 1.162], [2.704, 8.201, 5.824], [6.378, 10.627, 3.599]], "Si": [[10.309, 6.397, 6.557], [8.553, 1.98, 6.352], [9.636, 5.44, 9.29], [2.529, 1.947, 0.976], [11.022, 1.881, 0.145], [4.39, 0.067, 7.97], [6.368, 9.058, 7.274], [8.871, 8.251, 1.905], [6.196, 7.35, 0.74], [3.675, 7.584, 6.969], [6.046, 3.595, 7.332], [4.865, 5.127, 5.977], [0.708, 10.544, 4.342], [10.821, 1.569, 8.534], [1.818, 3.03, 3.667], [9.052, 4.487, 4.539], [8.933, 8.194, 8.481], [5.07, 1.279, 10.75], [3.2, 10.987, 2.523], [1.797, 5.767, 2.87], [9.986, 10.823, 1.848], [4.818, 5.683, 2.8], [1.3, 7.761, 5.135], [4.285, 9.646, 0.288], [7.102, 3.894, 2.483], [2.432, 9.373, 9.074]], "Zr": [[2.071, 1.296, 6.54], [10.162, 5.132, 1.104], [8.058, 10.285, 4.456], [6.389, 0.629, 2.173], [6.794, 4.16, 10.598]]}}, "run_times": ["melt and quench on the learned potential PET-MAD-S 1.6 (with VASP's single points, to correct its pressure), 6 runs (98 to 103 atoms): 3,771 to 7,371 s each on 4 vCPUs (AMD EPYC, Intel Xeon).", "r²SCAN+rVV10 relaxation in VASP, 6 runs (98 to 103 atoms): 345 to 954 s each on 16 vCPUs (AMD EPYC).", "r²SCAN response to a field in VASP, 4 runs (98 to 103 atoms): 868 to 2,184 s each on 16 vCPUs (AMD EPYC, Intel Xeon).", "r²SCAN+rVV10 force constants in VASP, 4 runs (98 to 103 atoms): 381 to 605 s each on 16 vCPUs (AMD EPYC, Intel Xeon).", "r²SCAN+rVV10 elastic constants in VASP, 6 runs (98 to 103 atoms): 835 to 1,547 s each on 16 vCPUs (AMD EPYC).", "HSE06 levels in VASP, 4 runs (98 to 103 atoms): 143 to 206 s each on 16 vCPUs (AMD EPYC, Intel Xeon).", "r²SCAN optical spectrum in VASP, 4 runs (98 to 103 atoms): 569 to 957 s each on 16 vCPUs (AMD EPYC).", "r²SCAN response to a field in VASP (again, by damped steps, as the Born charges had missed their sum rule) (98 atoms): 1,142 s on 16 vCPUs (Intel Xeon)."]}